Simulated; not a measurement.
{"property": "adsorption energy", "adsorbate": "SiH2(NMe2)2", "adsorbate_name": "bis(dimethylamino)silane", "adsorbate_formula": "C4H14N2Si", "surface": "bare C54-TiSi₂(001)", "series": ["Adsorption of the dimethylaminosilanes on bare C54-TiSi₂(001), changing the number of amino groups", "Adsorption of the disubstituted silanes, SiH2X2, on bare C54-TiSi₂(001), changing the group X", "Adsorption of SiH2(NMe2)2 on bare silicides and aluminides, changing the compound"], "definition": "The energy of the slab with one adsorbate, less those of the relaxed clean slab and the free adsorbate, so that a negative one means binding. It has no zero-point, thermal or spin–orbit term.", "method": "Plane-wave PAW DFT, with a dipole correction and Gaussian smearing of 0.2 eV, extrapolated to none. r²SCAN+rVV10 relaxed the slabs at a cutoff of 570 eV with a shifted 2×2 mesh, and their energies are single points with a Γ-centred 3×3 mesh. rev-vdW-DF2, vdW-DF2 and optB88-vdW each relaxed the lowest structure and its references again, with no search of its own (so a looser form may be lower in it) and with the slab scaled to its own lattice, at 510 eV (570 for vdW-DF2 and optB88-vdW). The free adsorbate is in a box, at Γ with 0.01 eV of smearing, relaxed from a conformer that the learned potential OrbMol chose. The DFT code's cutoffs are the middle of a smooth edge, and its single points have its search for lower electronic states. The slab's runs have no spin.", "slab": "The slab was cut from the bulk crystal, with 4 atomic layers. The lowest 2 are held at the bulk's places. Its cell has 32 Ti and 64 Si, and one adsorbate on one side, which is 0.64 per nm².", "search": "The learned potential PET-MAD with D3 and another learned potential proposed poses from 240 starts and 48 further moves. DFT took a few steps in 10 trials, and went on to relax 2. The search was for the whole molecule, and didn't look for its reactions, whose products may lie much lower. Starts were put in contact, so a barrier may lie between the gas and a structure here.", "known_errors": "This sort of face wasn't checked against measurements. On others r²SCAN+rVV10 mostly bound small adsorbates too strongly, with mean errors of 23% for atoms, radicals and CO on bare metals, 31% for other molecules there and 41% on bare conducting compounds. Against the RPA on its own structures, on Cu, Ru, Mo and TiN, r²SCAN+rVV10 bound molecules more strongly by 0.42 eV on average (44%, in 38 cases), and atoms and radicals by 0.45 eV (12%, in 17). rev-vdW-DF2 did so by 21% and 13%. In 70 random cases, two searches that were at least as thorough as this one differed by over 0.05 eV in five (by up to 1.2 eV, or about 50%), and in a sixth only one of them found a minimum with the molecule whole. So a lower structure is missed in a few per cent or more. In 25 cases, 1.3 to 2 times the area moved the energy by 0.02 eV on average (1%), and 0.19 at most. On ten metallic faces two more held layers moved CO's and O's energies by 0.06 eV on average (2%), and by 0.13 at most.", "notes": ["This four-layer slab takes a slight (2×1) distortion, which is calculated and not a measured one.", "The energies here count from a higher, metastable form."], "adsorption_energy_eV": {"r²SCAN+rVV10": -2.03, "rev-vdW-DF2": -1.98, "vdW-DF2": null, "optB88-vdW": -1.98}, "why_null": {"vdW-DF2": "The slab doesn't keep its form in that functional, where atoms of the clean one moved by up to 1.0 Å."}, "agreement": "The 3 functionals agree on the sign. They span 0.05 eV, or 2% of r²SCAN+rVV10's value.", "log10_of_the_desorption_rate_per_s": {"about": "Only an estimate, which takes the binding energy for the barrier. Its prefactor of 1e16 per second is assumed, and could be off by two or three powers of ten. Each 0.1 eV of error in the energy is about another, and r²SCAN+rVV10 mostly binds too strongly, so the true rate is probably higher, and may lie outside the range. A reaction may come first.", "150 °C": {"r²SCAN+rVV10": -8, "range_over_the_functionals": [-8, -8]}, "300 °C": {"r²SCAN+rVV10": -2, "range_over_the_functionals": [-2, -1]}}, "in_r²SCAN+rVV10": {"geometry": {"about": "A bond here is a distance within 0.4 Å of the sum of two covalent radii, or 0.3 Å with H.", "binding": "2 of its N are each bonded to 1 Ti of the surface; its Si is bonded to 1 Si of the surface.", "bonds_to_the_surface": {"adsorbate N (which had bonds to 2 C and 1 Si) to surface Ti": {"ang": [2.19, 2.19], "bond_index_ICOBI": [0.44, 0.43]}, "adsorbate Si (which had bonds to 2 H and 2 N) to surface Si": {"ang": [2.38], "bond_index_ICOBI": [0.8]}}, "height_of_its_lowest_Si_over_the_outermost_Si_and_Ti_ang": 2.24, "its_most_changed_bonds_free_and_adsorbed_ang": {"Si–N": [[1.712, 1.973], [1.712, 1.967]], "Si–H": [[1.492, 1.563], [1.492, 1.508]], "C–N": [[1.446, 1.475], [1.448, 1.476], [1.446, 1.474], [1.448, 1.475]]}, "largest_move_in_the_slab_but_for_H_ang": {"Si": 0.27}, "shortest_distance_to_its_periodic_images_ang": 5.1}, "parts_of_the_energy_eV": {"straining_the_slab": 0.45, "straining_the_adsorbate": 4.59, "between_its_periodic_images_without_the_slab": 0.0, "joining_the_two_in_those_shapes": -7.07}, "rVV10's_term_within_the_whole_eV": -0.67, "bader_charges_e": {"net_on_the_adsorbate's_atoms": -0.8, "at_its_closest_bonds_before_and_after": {"adsorbate N (which had bonds to 2 C and 1 Si)": [-1.54, -1.38], "surface Ti": [1.23, 1.39], "adsorbate Si (which had bonds to 2 H and 2 N)": [3.02, 2.07], "surface Si": [-0.66, -0.43]}}, "dipole_of_the_free_adsorbate_debye": 0.91, "work_function_clean_and_covered_eV": [3.84, 3.53], "d_band_centre_of_the_clean_site_from_the_fermi_level_eV": {"Ti": 0.96}, "other_relaxed_structures": [{"binding": "2 of its N are each bonded to 1 Ti of the surface.", "closest_bonds": ["adsorbate N (which had bonds to 2 C and 1 Si) to surface Ti, 2.14 Å", "adsorbate N (which had bonds to 2 C and 1 Si) to surface Ti, 2.14 Å"], "energy_from_the_same_zero_eV": -1.84}], "structure": {"about": "In Å, from the slab's nearest atom, with z along the outward normal.", "cell_ang": [[12.547, 0.0, 0.0], [-1.763, 12.492, 0.0], [0.0, 0.0, 27.0]], "adsorbate": ["Si -0.57 1.82 2.25", "H -0.71 2.18 3.71", "H -0.07 0.39 1.85", "C -3.26 1.86 3.01", "N -2.35 0.96 2.29", "C -2.28 -0.28 3.08", "H -3.22 2.87 2.58", "H -4.29 1.50 2.96", "H -2.96 1.94 4.07", "H -3.26 -0.76 3.14", "H -1.58 -0.99 2.64", "H -1.94 -0.06 4.11", "C 1.46 3.56 3.04", "N 1.34 2.28 2.30", "C 2.09 1.28 3.08", "H 2.48 3.94 3.00", "H 0.79 4.31 2.61", "H 1.17 3.41 4.09", "H 3.16 1.54 3.11", "H 1.99 0.29 2.63", "H 1.72 1.24 4.11"], "nearest_atoms_of_the_slab": ["Si 0.00 0.00 0.00", "Ti -2.76 0.70 0.16", "Ti 1.79 2.37 0.16", "Si -0.98 3.03 0.24", "Si -3.48 3.21 -0.08", "Si 0.81 4.97 -0.01", "Si 2.53 -0.13 -0.07", "Si -1.82 -1.93 0.01", "Si -5.46 1.19 0.00", "Si 3.60 4.35 0.01", "Si 4.49 1.91 0.02", "Si -4.57 -1.26 0.02", "Ti 0.92 -2.41 -0.05"]}}, "as_the_other_functionals_relaxed_it": {"rev-vdW-DF2": {"lattice_longer_by_percent": 0.6, "bond_from_its_N_to_Ti_ang": 2.19}, "optB88-vdW": {"lattice_longer_by_percent": 1.0, "bond_from_its_N_to_Ti_ang": 2.2}}, "orbital_levels_from_the_vacuum_eV": {"about": "An empty level within 1.2 eV of the vacuum is left out.", "r²SCAN+rVV10": {"free_adsorbate": {"highest_filled": -5.19}}}, "runs_below": "They are those on the slab with its adsorbate, and any that ran out of memory. The references' had like inputs, and are left out with their warnings. The first steps were stopped after six on purpose, which the DFT code can call a failure.", "run_times": ["relaxations with a learned potential, and not DFT (117 atoms): 51 s on one shared H100.", "search for poses with the learned potential PET-MAD-S 1.6.0 and D3 (117 atoms): 1,183 s on 16 vCPUs (AMD EPYC).", "r²SCAN+rVV10 first steps from several poses in the DFT code, 3 runs (117 atoms): 625 to 1,819 s each on 8 vCPUs (AMD EPYC, Intel Xeon).", "r²SCAN+rVV10 relaxation, 2 runs (117 atoms): 261 to 567 s each on 8 vCPUs (AMD EPYC, Intel Xeon).", "r²SCAN+rVV10 single point, 2 runs (117 atoms): 366 to 828 s each on 16 vCPUs (Intel Xeon).", "rev-vdW-DF2 relaxation (117 atoms): 234 s on 8 vCPUs (AMD EPYC).", "rev-vdW-DF2 single point (117 atoms): 194 s on 16 vCPUs (Intel Xeon).", "vdW-DF2 relaxation (117 atoms): 1,055 s on 8 vCPUs (AMD EPYC).", "vdW-DF2 single point (117 atoms): 81 s on 16 vCPUs (AMD EPYC).", "optB88-vdW relaxation (117 atoms): 461 s on 8 vCPUs (Intel Xeon).", "optB88-vdW single point (117 atoms): 187 s on 16 vCPUs (Intel Xeon)."]}